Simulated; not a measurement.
{"formula": "C13H13N3O5", "space_group": "P-1", "property": "Bader charges", "method": {"name": "r²SCAN+rVV10, with Bader's analysis of the density", "program": "our DFT code", "known_error": "In our tests on over 100 crystals, our DFT code's and VASP's mean charges of an element differed by 0.01 e in the median, and by about 0.3 e at most, in perchlorates, where our DFT code's match a calculation with all the electrons."}, "notes": ["Sites are numbered by element in the order of the structure's list, and are given only where an element's atoms differ by 0.05 e or more.", "A Bader charge is not an oxidation state: in a salt it's usually smaller, and in an alloy it also counts how the atoms share the space.", "Our own script averages the atoms' charges, and gives any maximum of the density on a bond between two like atoms of a non-metal or metalloid to those atoms."], "caution": "The crystal's structure or ground state is in some doubt; see the notes after the results.", "structure": {"cell": {"a": 7.018, "b": 8.448, "c": 11, "alpha": 75.68, "beta": 87.18, "gamma": 82.87}, "sites": [["C", "2i", 0.1034, 0.0058, 0.287], ["C", "2i", 0.1153, 0.0404, 0.1551], ["C", "2i", 0.1382, 0.1254, 0.3492], ["C", "2i", 0.1594, 0.1913, 0.0872], ["C", "2i", 0.179, 0.2778, 0.2804], ["C", "2i", 0.1904, 0.3133, 0.1487], ["C", "2i", 0.2878, 0.5844, 0.5887], ["C", "2i", 0.298, 0.6498, 0.9059], ["C", "2i", 0.3057, 0.6818, 0.7727], ["C", "2i", 0.3357, 0.7728, 0.9636], ["C", "2i", 0.3453, 0.8347, 0.7009], ["C", "2i", 0.373, 0.9251, 0.8928], ["C", "2i", 0.3775, 0.9533, 0.7627], ["H", "2i", 0.0333, 0.7879, 0.3007], ["H", "2i", 0.0912, 0.6155, 0.1696], ["H", "2i", 0.0849, 0.9477, 0.1083], ["H", "2i", 0.1201, 0.3875, 0.783], ["H", "2i", 0.1307, 0.0973, 0.4508], ["H", "2i", 0.1643, 0.2204, 0.9857], ["H", "2i", 0.2048, 0.3718, 0.3272], ["H", "2i", 0.179, 0.6819, 0.5433], ["H", "2i", 0.2652, 0.4676, 0.57], ["H", "2i", 0.3395, 0.7455, 0.065], ["H", "2i", 0.3548, 0.8625, 0.5997], ["H", "2i", 0.3985, 1.0228, 0.935], ["H", "2i", 0.4302, 0.616, 0.5548], ["O", "2i", 0.0123, 0.3229, 0.7913], ["O", "2i", 0.0565, 0.8618, 0.3556], ["O", "2i", 0.2731, 0.5582, 0.7224], ["O", "2i", 0.4115, 0.1412, 0.5735], ["O", "2i", 0.4651, 0.2128, 0.7437], ["N", "2i", 0.2277, 0.4707, 0.0862], ["N", "2i", 0.2591, 0.4929, 0.9687], ["N", "2i", 0.421, 0.1128, 0.6886]], "relaxed_in": "r²SCAN+rVV10", "starting_structure": "a measured one from the Crystallography Open Database"}, "values": {"mean_charges_e": {"C": 0.2, "H": 0.22, "O": -0.93, "N": -0.27}, "charges_of_unlike_sites_e": {"C1": 0.59, "C2": -0.02, "C3": -0.01, "C4": -0.03, "C5": -0.03, "C6": 0.42, "C7": 0.42, "C8": 0.45, "C9": 0.58, "C10": 0.0, "C11": 0.03, "C12": 0.02, "C13": 0.24, "H1": 0.66, "H2": 0.62, "H3": 0.08, "H4": 0.63, "H5": 0.1, "H6": 0.11, "H7": 0.07, "H8": 0.08, "H9": 0.06, "H10": 0.1, "H11": 0.14, "H12": 0.1, "H13": 0.07, "O1": -1.25, "O2": -1.22, "O3": -1.16, "O4": -0.51, "O5": -0.49, "N1": -0.6, "N2": -0.54, "N3": 0.34}, "mean_basin_volumes_Å3": {"C": 9.5, "H": 5.0, "O": 16.3, "N": 11.1}}, "ground_state": {"method": "r²SCAN+rVV10", "program": "our DFT code", "energy_above_hull_meV_per_atom": 358, "magnetic_order": "none"}, "notes_on_the_results": {"notes": ["The basins leave out 3% of the cell, where the density is under 0.001 electrons per bohr³.", "The remaining notes are on the crystal's structure and ground state.", "Its volume ends 6% smaller than in the measured structure from which it began. The calculation leaves out thermal and zero-point expansion.", "In our tests on crystals of molecules, so narrow a gap in r²SCAN+rVV10 was typically 25 to 40% narrower than HSE06's, which may itself be too narrow."]}, "run_times": {"this_property": ["Our DFT code, r²SCAN+rVV10 single point with Bader charges (68 atoms, 72 k-points): 29 s on 16 vCPUs (AMD EPYC)."]}}